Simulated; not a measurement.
{"formula": "AcNiSbH", "space_group": "P3m1", "property": "electric field gradients and quadrupole couplings", "method": {"name": "r²SCAN", "program": "our DFT code", "known_error": "In our tests on 74 crystals, 83 quadrupole couplings of various elements lay typically 10% from the measured ones, and within 25% four times in five, though small ones can be far off."}, "notes": ["The gradients are for atoms at rest. Vzz is the tensor's principal value of largest size. A coupling is the size of eQVzz/h, for the isotope's tabulated quadrupole moment Q (Stone, IAEA, INDC(NDS)-0833, 2021).", "Spin–orbit coupling is left out, which can move the gradients at and beside Sb. In our tests it moved some heavy elements' by next to nothing, and Bi's in Bi₂Se₃ by over half.", "The gradient at Ni is less sure than the known error says. In our repeats of gradients over 0.3 × 10²¹ V/m² that passed our other checks, our DFT code's and VASP's sizes differed by over a quarter at 17 of 48 sites of Ni and 12 of 44 of Ir, against 4% of all others.", "We haven't compared a gradient at Ac with measurement, so the known error doesn't cover it.", "Our tests had no ²H."], "caution": "Some of these results are doubtful; see the notes after them.", "values": {"sites": {"Ac": {"Vzz_1e21_V_per_m2": 5.92, "asymmetry": 0.0}, "Ni": {"Vzz_1e21_V_per_m2": 3.34, "asymmetry": 0.0, "isotope": "61Ni", "quadrupole_coupling_size_MHz": 13.1, "highest_NQR_line_MHz": 6.54}, "Sb": {"Vzz_1e21_V_per_m2": -1.41, "asymmetry": 0.0, "Vzz_axis": "along c", "isotope": "121Sb", "quadrupole_coupling_size_MHz": 18.6, "highest_NQR_line_MHz": 5.57}, "H": {"Vzz_1e21_V_per_m2": 0.55, "asymmetry": 0.0, "isotope": "2H", "quadrupole_coupling_size_MHz": 0.038, "highest_NQR_line_MHz": 0.029}}}, "structure": {"cell": {"a": 4.451, "c": 4.626}, "sites": [["Ac", "1a", 0, 0, 0], ["Ni", "1b", "1/3", "2/3", 0.4262], ["Sb", "1c", "2/3", "1/3", 0.5086], ["H", "1b", "1/3", "2/3", 0.0886]], "relaxed_in": "r²SCAN", "starting_structure": "a calculated one from the Alexandria database"}, "ground_state": {"method": "r²SCAN", "program": "our DFT code", "energy_above_hull_meV_per_atom": 0, "magnetic_order": "none"}, "notes_on_the_results": {"notes": ["By Löwdin's projections, Sb's p orbital along the axis of Vzz holds 1.22 electrons, and the two across it 1.23 each on average. These counts move charge from anions to cations, so they compare only between sites with like neighbours, and to about 0.03 electron. In our tests an imbalance of under 0.2 electron followed the gradient poorly.", "At Ac, Ni and H, a coarser mesh of k-points may change the gradient by up to a quarter, or by 0.04 × 10²¹ V/m² where it is small."]}, "run_times": {"this_property": ["Our DFT code, r²SCAN single point with electric field gradients (4 atoms, 14,112 k-points): 61 s on 16 vCPUs (Intel Xeon).", "Our DFT code, r²SCAN single point with electric field gradients (4 atoms, 4,860 k-points): 29 s on 4 vCPUs (AMD EPYC).", "Our DFT code, r²SCAN single point (4 atoms, 15×15×15 k-mesh): 30 s on 4 vCPUs (AMD EPYC).", "Together these used 20 vCPU-minutes."]}}